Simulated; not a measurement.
{"formula": "Sm(IO3)3", "space_group": "P2_1/c", "property": "electric field gradients and quadrupole couplings", "method": {"name": "r²SCAN", "program": "our DFT code", "known_error": "In our tests on 74 crystals, 83 quadrupole couplings of various elements lay typically 10% from the measured ones, and within 25% four times in five, though small ones can be far off."}, "notes": ["The gradients are for atoms at rest. Vzz is the tensor's principal value of largest size. A coupling is the size of eQVzz/h, for the isotope's tabulated quadrupole moment Q (Stone, IAEA, INDC(NDS)-0833, 2021). A site's number counts its element's sites in the structure's order.", "Spin–orbit coupling is left out, which can move the gradients at and beside I. In our tests it moved some heavy elements' by next to nothing, and Bi's in Bi₂Se₃ by over half.", "Any hyperfine field from the 4f moments of Sm is left out.", "The remaining notes are on the crystal's structure and ground state.", "Sm is calculated as trivalent, with its 4f electrons held in the core, so their moment and levels are left out. Its PAW file is pslibrary's, regenerated with an added f projector that was set by agreement with VASP.", "Sm's empty 4f level may really lie below the conduction band, and narrow the gap.", "The gap in r²SCAN is usually too narrow, unless a real 4f level lies inside it.", "The ground state's values with spin–orbit coupling are our DFT code's without it, plus the changes that VASP finds in r²SCAN, since our DFT code can't add it with our PAW files that hold 4f electrons in the core."], "caution": "Some of these results are doubtful; see the notes after them.", "structure": {"cell": {"a": 7.205, "b": 8.596, "c": 13.499, "beta": 99.6}, "sites": [["Sm", "4e", 0.1736, 0.2433, 0.1444], ["I", "4e", 0.1692, 0.7061, 0.112], ["I", "4e", 0.2681, 0.0223, 0.8904], ["I", "4e", 0.3282, 0.544, 0.8578], ["O", "4e", 0.0224, 0.5232, 0.3873], ["O", "4e", 0.0283, 0.1691, 0.4864], ["O", "4e", 0.1478, 0.6919, 0.825], ["O", "4e", 0.1586, 0.5274, 0.1824], ["O", "4e", 0.233, 0.2086, 0.8256], ["O", "4e", 0.3207, 0.0792, 0.0205], ["O", "4e", 0.338, 0.0285, 0.2327], ["O", "4e", 0.3627, 0.6641, 0.0466], ["O", "4e", 0.4745, 0.1727, 0.6354]], "relaxed_in": "r²SCAN", "starting_structure": "a calculated one from the Materials Project"}, "values": {"sites": {"Sm": {"Vzz_1e21_V_per_m2": null}, "I1": {"Vzz_1e21_V_per_m2": -53.5, "asymmetry": 0.06, "Vzz_axis": "at 60° to its shortest bond (to O)", "isotope": "127I", "quadrupole_coupling_size_MHz": 890, "highest_NQR_line_MHz": 267}, "I2": {"Vzz_1e21_V_per_m2": -54.0, "asymmetry": 0.03, "Vzz_axis": "at 58° to its shortest bond (to O)", "isotope": "127I", "quadrupole_coupling_size_MHz": 898, "highest_NQR_line_MHz": 269}, "I3": {"Vzz_1e21_V_per_m2": -53.2, "asymmetry": 0.04, "Vzz_axis": "at 58° to its shortest bond (to O)", "isotope": "127I", "quadrupole_coupling_size_MHz": 885, "highest_NQR_line_MHz": 265}, "O1": {"Vzz_1e21_V_per_m2": 14.3, "asymmetry": 0.12, "isotope": "17O", "quadrupole_coupling_size_MHz": 8.86, "highest_NQR_line_MHz": 2.65}, "O2": {"Vzz_1e21_V_per_m2": 14.4, "asymmetry": 0.22, "isotope": "17O", "quadrupole_coupling_size_MHz": 8.89, "highest_NQR_line_MHz": 2.64}, "O3": {"Vzz_1e21_V_per_m2": 14.2, "asymmetry": 0.05, "isotope": "17O", "quadrupole_coupling_size_MHz": 8.8, "highest_NQR_line_MHz": 2.64}, "O4": {"Vzz_1e21_V_per_m2": 13.7, "asymmetry": 0.05, "isotope": "17O", "quadrupole_coupling_size_MHz": 8.48, "highest_NQR_line_MHz": 2.54}, "O5": {"Vzz_1e21_V_per_m2": 14.4, "asymmetry": 0.03, "isotope": "17O", "quadrupole_coupling_size_MHz": 8.93, "highest_NQR_line_MHz": 2.68}, "O6": {"Vzz_1e21_V_per_m2": 14.3, "asymmetry": 0.16, "isotope": "17O", "quadrupole_coupling_size_MHz": 8.86, "highest_NQR_line_MHz": 2.64}, "O7": {"Vzz_1e21_V_per_m2": 13.8, "asymmetry": 0.17, "isotope": "17O", "quadrupole_coupling_size_MHz": 8.54, "highest_NQR_line_MHz": 2.55}, "O8": {"Vzz_1e21_V_per_m2": 13.4, "asymmetry": 0.24, "isotope": "17O", "quadrupole_coupling_size_MHz": 8.26, "highest_NQR_line_MHz": 2.45}, "O9": {"Vzz_1e21_V_per_m2": 14.8, "asymmetry": 0.1, "isotope": "17O", "quadrupole_coupling_size_MHz": 9.16, "highest_NQR_line_MHz": 2.74}}}, "ground_state": {"method": "r²SCAN", "program": "our DFT code", "energy_above_hull_meV_per_atom": 6, "magnetic_order_without_4f_moments": "none"}, "notes_on_the_results": {"notes": ["In 10²¹ V/m², Vzz comes out as −8.62 (asymmetry 0.94) at Sm. That isn't given as a value, since the 4f electrons are frozen as a round shell, which leaves out their own gradient.", "By Löwdin's projections, I1's p orbital along the axis of Vzz holds 1.18 electrons, and the two across it 0.84 each on average; I2's p orbital along the axis of Vzz holds 1.18 electrons, and the two across it 0.83 each on average; I3's p orbital along the axis of Vzz holds 1.16 electrons, and the two across it 0.83 each on average. These counts move charge from anions to cations, so they compare only between sites with like neighbours, and to about 0.03 electron. In our tests such counts followed large changes of a gradient, but not always those of about 10%.", "Where the asymmetry is near 1, Vzz's sign and axis say little.", "The remaining notes are on the crystal's structure and ground state.", "The crystal lies 6 meV per atom above another structure of this formula, one built by analogy with a form of PrI₃O₉, in space group P2_1/c too but with its atoms arranged differently."]}, "run_times": {"this_property": ["Our DFT code, r²SCAN single point with electric field gradients (52 atoms, 48 k-points): 32 s on 16 vCPUs (AMD EPYC).", "Our DFT code, r²SCAN single point (52 atoms, 48 k-points): 54 s on 16 vCPUs (AMD EPYC).", "Together these used 23 vCPU-minutes."]}}